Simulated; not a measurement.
{"step": "SiCl2CH3* → CH3* + SiCl2*", "face": "MnP-type RhSi(011)", "about": "Part of a network of reactions for the thermal atomic layer deposition of RhSi on itself. The slab was cut from the crystal at rev-vdW-DF2's lattice (a = 5.570, b = 3.107, c = 6.393 Å), and is 7.0 Å thick, with its lowest 50% of atoms held and Si outermost. In rev-vdW-DF2 it had the lowest surface energy of 38 endings of 9 low-index faces that aren't polar, each in its smallest cell, at chemical potentials midway between those of the film's equilibria with its two neighbouring solids. In rev-vdW-DF2's tests of this slab with Cl, CO and an adatom, a finer k-mesh than the energies' moved an energy of adsorption by up to 0.02 eV (1.2%), and more held layers by 0.05 eV (3.8%), where the percentages are of those energies' mean size. The film is taken to be this form of the crystal, though it may grow in another, or be amorphous.", "method": "Plane-wave PAW DFT in our DFT code. rev-vdW-DF2 made the structures and vibrations, from starts that learned potentials proposed, and r²SCAN+rVV10, optB88-vdW and RPBE are single points on those structures. optB88-vdW is close kin to rev-vdW-DF2, so their agreement shows little, and RPBE has no dispersion, so it binds large fragments too weakly. A star marks what is adsorbed. Each fragment is alone in its cell on a clean face, where a film that grows is crowded and rough. Energies are electronic, with no zero-point energy unless they say so. The slab is Rh48Si48, with its lowest 48 atoms held, in a cell of 1.58 nm² by 25 Å, with a dipole correction. Its k-mesh is 2×2 shifted for structures and 2×2 shifted for energies, which are extrapolated from a Gaussian smearing of 0.2 eV. Each energy had a search for lower electronic states. rev-vdW-DF2's also tested for a magnet, and the other methods have spin only where it found one. Wavenumbers are with the slab held still, so by the reduced mass the stretch of a bond to one of its atoms is too low, by up to about half where that atom is much the lighter. Reactants and products are each at their lowest found, and apart, from runs that aren't among those timed here. Atoms count as bonded within 1.22 times the sum of their covalent radii plus 0.1 Å, and hollows of different stacking aren't told apart.", "search": "The learned potential PET-MAD began 18 scans and 40 guesses with the bonds half made, and refined the lowest, which it also tried at 24 other places. Another learned potential climbed from 32 copies of the lowest tops. DFT tried 3 of the lowest paths, and a lower one may exist. Moves between sites and conformers are taken to be faster than the step. One calculator jumped between all these structures, which is the likely cause of any warning on its trajectory's energy.", "known_errors": ["Against 15 barriers of small molecules on Ru, Rh, Ir and NiAl, derived from measurements (three are those of functionals that match molecular beams, one of them RPBE), the mean absolute error was 0.41 eV (46% of the mean size) in rev-vdW-DF2, 0.50 (55%) in r²SCAN+rVV10, 0.35 (39%) in optB88-vdW and 0.16 (18%) in RPBE. On average rev-vdW-DF2 put the 7 from the gas 0.56 eV (77%) too low, the 5 splittings on the surface 0.29 eV (31%) too low and the 3 recombinations 0.28 eV (22%) too high. In rev-vdW-DF2, 29 differences between them of over 0.2 eV (0.87 on average) were 58% off, and 86% had the right sign. So rev-vdW-DF2 missed our pass mark (0.2 eV and 25%, with differences under 50% off and 85% right in sign). RPBE met it. Trends between faces are barely tested. No measured case had a halogen, a precursor or a large ligand, or was on Mo or a silicide.", "A random 162 steps were searched again on PET-MAD alone, about three times as hard and from another seed. In rev-vdW-DF2 its top was over 0.1 eV lower (about 14% of a typical barrier) in 24, and that much higher in 11. Only 10 of the lower ones were converged saddles that lead to the products, and those were at most 0.5 eV lower.", "As a test of the program alone, VASP made r²SCAN+rVV10 single points on the same structures for 1099 steps of smaller fragments without spin. Its barriers differed from our DFT code's by a mean 0.004 eV (0.6% of their mean size), and by at most 0.03."], "outcome": "The top is a saddle that was converged on DFT's forces, with a negative curvature along its mode. DFT relaxations from its two sides gave the structures before and after it. Those could stop at 0.05 eV/Å, so either may be a shelf and no true minimum.", "top_above_the_reactants_eV": {"r²SCAN+rVV10": 0.89, "optB88-vdW": 0.92, "RPBE": 0.85}, "reaction_energy_eV": {"rev-vdW-DF2": -0.48, "r²SCAN+rVV10": -0.53, "optB88-vdW": -0.49, "RPBE": -0.5, "range": "0.05 eV, 10% of their mean size (0.05 eV without RPBE)", "signs": "agree"}, "rates": {"about": "By transition-state theory, at kT/h over the highest in free energy of the top and the two sides, with no tunnelling, diffusion or count of equivalent paths. Where two fragments meet, a constant is per site, and is to be multiplied by both coverages. The adsorbate's atoms vibrate harmonically on a rigid slab, with imaginary modes and those under 50 cm⁻¹ raised to that, which understates the entropy of what is loosely bound.", "°C": [200, 300, 400], "forward": {"rev-vdW-DF2_zero_point_change_to_the_top_eV": -0.03, "rev-vdW-DF2_prefactor_over_the_top_at_300_°C_per_s": "2.6e+12", "log10_rate_constant_per_s": {"rev-vdW-DF2": [3.2, 4.8, 6.0], "r²SCAN+rVV10": [3.3, 4.9, 6.1], "optB88-vdW": [2.9, 4.6, 5.8], "RPBE": [3.7, 5.2, 6.3], "range": [0.8, 0.6, 0.5], "range_without_RPBE": [0.4, 0.3, 0.3]}}, "backward": {"rev-vdW-DF2_zero_point_change_to_the_top_eV": -0.02, "rev-vdW-DF2_prefactor_over_the_top_at_300_°C_per_s": "1.1e+12", "log10_rate_constant_per_s": {"rev-vdW-DF2": [-2.4, 0.2, 2.0], "r²SCAN+rVV10": [-2.8, -0.2, 1.6], "optB88-vdW": [-2.8, -0.2, 1.7], "RPBE": [-2.1, 0.4, 2.1], "range": [0.7, 0.6, 0.5], "range_without_RPBE": [0.4, 0.4, 0.4]}}}, "in_rev-vdW-DF2": {"apart": {"SiCl2CH3*": "Si to 1 Rh; Cl to 1 Si", "CH3*": "C to 1 Si", "SiCl2*": "Si to 2 Rh"}, "along_the_path": {"before": {"eV_against_the_top_on_the_structures_mesh": -0.74, "parting_C1–Si5_Å": 1.88, "bonded": "Si to 1 Rh; Cl to 1 Si"}, "top": {"eV_against_the_top_on_the_structures_mesh": 0.0, "parting_C1–Si5_Å": 2.17, "bonded": "C to 1 Si; Si to 1 Rh and 1 Si"}, "after": {"eV_against_the_top_on_the_structures_mesh": -1.5, "parting_C1–Si5_Å": 4.17, "bonded": "C to 1 Si; Si to 2 Rh"}}, "at_the_top": {"bonds_to_the_slab_Å": {"C1–Si(s)": [2.16], "Si5–Rh(s)": [2.29], "Si5–Si(s)": [2.56]}, "own_bonds_Å": {"C1–H2": 1.1, "C1–H3": 1.11, "C1–H4": 1.11, "C1–Si5": 2.17, "Si5–Cl6": 2.13, "Si5–Cl7": 2.08}, "bader_charge_e": -0.16, "bader_charges_e": {"C1": -0.79, "H2": 0.06, "H3": 0.08, "H4": 0.07, "Si5": 1.88, "Cl6": -0.72, "Cl7": -0.73}, "work_function_eV": {"clean": 4.84, "with_it": 4.78}, "d_band_centre_of_the_bonded_atoms_when_clean_eV": -2.07, "largest_move_of_a_slab_atom_Å": 0.19, "wavenumbers_cm-1": "176i 25 66 76 115 123 163 198 232 282 385 451 514 586 712 1205 1357 1375 2904 2937 3052", "structure_Å": "C1 0.00 0.00 2.35; H2 -0.45 -0.97 2.58; H3 0.50 0.38 3.26; H4 -0.78 0.77 2.21; Si5 2.08 -0.17 1.73; Cl6 2.85 1.42 2.91; Cl7 2.47 -1.88 2.86; Si(s) 0.04 -0.04 0.19; Rh(s) 2.32 0.14 -0.53"}}, "run_times": ["a search for a fragment's poses with the learned potential PET-MAD (103 atoms): 366 s on 16 vCPUs (AMD EPYC).", "a search for a step's saddles with the learned potential PET-MAD (103 atoms): 1,278 s on 16 vCPUs (Intel Xeon).", "rev-vdW-DF2 search for a saddle and its ends in our DFT code, with the learned potential PET-MAD choosing the steps, 2 runs (103 atoms): 671 to 2,601 s each on 16 vCPUs (AMD EPYC).", "rev-vdW-DF2 relaxation of a slab in our DFT code (96 atoms): 34 s on 16 vCPUs (AMD EPYC).", "rev-vdW-DF2 single point on a slab in our DFT code, with a search for lower electronic states, 3 runs (96 to 103 atoms): 30 to 320 s each on 16 vCPUs (AMD EPYC).", "r²SCAN+rVV10 single point on a slab in our DFT code, with a search for lower electronic states, 2 runs (96 to 103 atoms): 138 to 323 s each on 16 vCPUs (AMD EPYC, Intel Xeon).", "optB88-vdW single point on a slab in our DFT code, with a search for lower electronic states, 2 runs (96 to 103 atoms): 26 to 43 s each on 16 vCPUs (AMD EPYC).", "RPBE single point on a slab in our DFT code, with a search for lower electronic states, 2 runs (96 to 103 atoms): 19 to 63 s each on 16 vCPUs (AMD EPYC).", "searches for saddles and their ends with a learned potential, and not DFT (103 atoms): 20 s on one shared H100.", "rev-vdW-DF2 force constants of an adsorbate by finite differences in our DFT code, 2 runs (103 atoms): 449 to 517 s each on 16 vCPUs (AMD EPYC, Intel Xeon)."]}